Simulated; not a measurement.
{"formula": "C2H8N4O4Se", "space_group": "P-1", "property": "spin–orbit splittings at the band edges", "method": {"name": "r²SCAN with spin–orbit coupling", "program": "dft", "known_error": "In our tests on 11 semiconductors with no atom heavier than tellurium, r²SCAN's split-off energies were typically 5% under the measured ones (in Carrier and Wei, arXiv:cond-mat/0403409), while its gaps are usually too narrow, and its spin splittings have had only one test against measurement (Sakano et al., arXiv:1205.3005)."}, "notes": ["The bands, and so the gap, were made self-consistent with spin–orbit coupling, with no atom moved.", "The crystal has an inversion, which with time reversal keeps every level twofold, so no band's spins are split.", "Coordinates of k are in the reciprocal axes of the conventional cell.", "The remaining notes are on the crystal's structure and ground state.", "In a crystal of molecules, the gap in r²SCAN+rVV10 was typically 35 to 45% narrower than by G₀W₀ in our tests."], "values": {"r²SCAN_gap_without_the_coupling_eV": 4.76, "r²SCAN_gap_with_the_coupling_eV": 4.76, "valence_top_at": "zone-boundary point k = (0, 0.5, 0.5)", "conduction_bottom_at": "near k = (0.42, 0.04, 0.13)", "valence_spin_splitting_meV": 0, "valence_spin_splitting_coefficient_α_eV_Å": 0, "conduction_spin_splitting_meV": 0, "conduction_spin_splitting_coefficient_α_eV_Å": 0}, "structure": {"cell": {"a": 6.687, "b": 7.603, "c": 8.024, "alpha": 65.36, "beta": 80.52, "gamma": 71.7}, "sites": [["C", "2i", 0.0351, 0.4467, 0.3062], ["C", "2i", 0.2218, 0.7299, 0.5057], ["H", "2i", 0.0536, 0.3229, 0.9461], ["H", "2i", 0.0573, 0.1592, 0.6138], ["H", "2i", 0.1439, 0.9614, 0.2638], ["H", "2i", 0.1993, 0.6307, 0.1287], ["H", "2i", 0.2798, 0.496, 0.7534], ["H", "2i", 0.3053, 0.0469, 0.934], ["H", "2i", 0.4781, 0.8246, 0.371], ["H", "2i", 0.5265, 0.6434, 0.5879], ["O", "2i", 0.1727, 0.3524, 0.4213], ["O", "2i", 0.2662, 0.138, 0.0918], ["O", "2i", 0.3245, 0.9926, 0.8356], ["O", "2i", 0.4839, 0.6448, 0.1182], ["N", "2i", 0.0654, 0.5877, 0.1427], ["N", "2i", 0.0911, 0.854, 0.3737], ["N", "2i", 0.1615, 0.5915, 0.663], ["N", "2i", 0.4194, 0.7386, 0.4914], ["Se", "2i", 0.46, 0.2315, 0.1028]], "relaxed_in": "r²SCAN+rVV10", "starting_structure": "a measured one from the Crystallography Open Database"}, "ground_state": {"method": "r²SCAN+rVV10", "program": "dft", "energy_above_hull_meV_per_atom": 121, "magnetic_order": "none"}, "notes_on_the_results": {"notes": ["Without the coupling, neither edge is a threefold level that lies clear of the other bands, so no split-off energy is given.", "The remaining notes are on the crystal's structure and ground state.", "Its volume ends 6% smaller than in the measured structure from which it began. The calculation leaves out thermal and zero-point expansion."]}, "run_times": {"this_property": ["r²SCAN single point, 2 runs (38 atoms): 9 s (36 k-points) and 19 s (120 k-points) on 16 vCPUs.", "r²SCAN single point with band energies, 3 runs (38 atoms, 36 k-points): from 6 s (bands at 15 k-points) to 13 s (bands at 67 k-points) on 16 vCPUs (AMD EPYC), summing to 31 s.", "r²SCAN+SOC single point with band energies (38 atoms, 36 k-points, with a search for the band edges over many further k-points): 21 s on 16 vCPUs (AMD EPYC).", "Together these used 21 vCPU-minutes."]}}